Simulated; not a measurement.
{"formula": "Mg3Ni4P4", "space_group": "Immm", "property": "Bader charges", "method": {"name": "r²SCAN, with Bader's analysis of the density", "program": "our DFT code", "known_error": "In our tests on over 100 crystals, our DFT code's and VASP's mean charges of an element differed by 0.01 e in the median, and by about 0.3 e at most, in perchlorates, where our DFT code's match a calculation with all the electrons."}, "notes": ["Sites are numbered by element in the order of the structure's list, and are given only where an element's atoms differ by 0.05 e or more.", "A Bader charge is not an oxidation state: in a salt it's usually smaller, and in an alloy it also counts how the atoms share the space.", "Our own script averages the atoms' charges, and gives any maximum of the density on a bond between two like atoms of a non-metal or metalloid to those atoms.", "Electrons between the atoms, as in an electride, count as an atom's unless the density has a maximum there."], "values": {"mean_charges_e": {"Mg": 1.67, "Ni": -0.11, "P": -1.15}, "charges_of_unlike_sites_e": {"P1": -1.35, "P2": -0.95}, "mean_basin_volumes_Å3": {"Mg": 5.3, "Ni": 12.4, "P": 19.8}}, "structure": {"cell": {"a": 3.756, "b": 6.306, "c": 12.215}, "sites": [["Mg", "2a", 0, 0, 0], ["Mg", "4j", 0.5, 0, 0.3759], ["Ni", "8l", 0, 0.301, 0.3252], ["P", "4h", 0, 0.1908, 0.5], ["P", "4i", 0, 0, 0.2227]], "relaxed_in": "r²SCAN", "starting_structure": "a calculated one from the Alexandria database"}, "ground_state": {"method": "r²SCAN", "program": "our DFT code", "energy_above_hull_meV_per_atom": 48, "magnetic_order": "none"}, "run_times": {"this_property": ["Our DFT code, r²SCAN single point with Bader charges (11 atoms, 648 k-points): 40 s on 4 vCPUs (AMD EPYC)."]}}